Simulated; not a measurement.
{"formula": "Hf6C2N3", "space_group": "P-31m", "property": "electric field gradients and quadrupole couplings", "method": {"name": "r²SCAN", "program": "dft", "known_error": "In our tests on 74 crystals, 83 quadrupole couplings of various elements lay typically 10% from the measured ones, and within 25% four times in five, though small ones can be far off."}, "notes": ["The gradients are for atoms at rest. Vzz is the tensor's principal value of largest size. A coupling is the size of eQVzz/h, for the isotope's tabulated quadrupole moment Q (Stone, IAEA, INDC(NDS)-0833, 2021). A site's number counts its element's sites in the structure's order.", "Spin–orbit coupling is left out, which can move the gradients at and beside Hf. In our tests it moved some heavy elements' by next to nothing, and Bi's in Bi₂Se₃ by over half."], "caution": "Some of these results are doubtful; see the notes after them.", "structure": {"cell": {"a": 5.524, "c": 5.407}, "sites": [["Hf", "6k", 0.3397, 0, 0.2448], ["C", "2c", "1/3", "2/3", 0], ["N", "1a", 0, 0, 0], ["N", "2d", "1/3", "2/3", 0.5]], "relaxed_in": "r²SCAN", "starting_structure": "a calculated one from the Alexandria database"}, "values": {"sites": {"Hf": {"Vzz_1e21_V_per_m2": -8.93, "asymmetry": 0.92, "isotope": "177Hf", "quadrupole_coupling_size_MHz": 727, "highest_NQR_line_MHz": 142}, "C": {"Vzz_1e21_V_per_m2": -0.68, "asymmetry": 0.0}, "N1": {"Vzz_1e21_V_per_m2": 1.25, "asymmetry": 0.0, "Vzz_axis": "along c", "isotope": "14N", "quadrupole_coupling_size_MHz": 0.618, "highest_NQR_line_MHz": 0.464}, "N2": {"Vzz_1e21_V_per_m2": -1.76, "asymmetry": 0.0, "Vzz_axis": "along c", "isotope": "14N", "quadrupole_coupling_size_MHz": 0.868, "highest_NQR_line_MHz": 0.651}}}, "ground_state": {"method": "r²SCAN", "program": "dft", "energy_above_hull_meV_per_atom": 114, "magnetic_order": "none"}, "notes_on_the_results": {"notes": ["By Löwdin's projections, N1's p orbital along the axis of Vzz holds 1.37 electrons, and the two across it 1.42 each on average; N2's p orbital along the axis of Vzz holds 1.42 electrons, and the two across it 1.40 each on average. These counts move charge from anions to cations, so they compare only between sites with like neighbours, and to about 0.03 electron. In our tests an imbalance of under 0.2 electron followed the gradient poorly.", "At Hf and C, a coarser mesh of k-points may change the gradient by up to a quarter, or by 0.04 × 10²¹ V/m² where it is small.", "Where the asymmetry is near 1, Vzz's sign and axis say little."]}, "run_times": {"this_property": ["r²SCAN single point with electric field gradients (11 atoms, 1,452 k-points): 12 s on 16 vCPUs (AMD EPYC).", "r²SCAN single point with electric field gradients (11 atoms, 9×9×9 k-mesh): 17 s on 4 vCPUs (AMD EPYC).", "r²SCAN single point (11 atoms, 9×9×9 k-mesh): 27 s on 4 vCPUs (AMD EPYC).", "Together these used 6.1 vCPU-minutes."]}}